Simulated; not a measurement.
{"formula": "Cs2PbICl3", "space_group": "I4mm", "property": "band gap", "method": {"name": "HSE06, without phonons or spin–orbit coupling, but for the values that name the coupling", "program": "dft", "known_error": "In our tests on ten halides of Tl or Pb, HSE06 without spin–orbit coupling missed the measured gap by 0.3 eV on average, either way."}, "notes": ["The change that spin–orbit coupling makes to the gap is from HSE06 made self-consistent with it.", "If this is a halide perovskite, its gap with the coupling is far too narrow: in our tests by 0.5 eV with germanium, and in static cubic cells by 1.1 to 2.1 with tin and 1.5 with lead.", "Coordinates of k are in the reciprocal axes of the conventional cell."], "structure": {"cell": {"a": 5.624, "c": 18.127}, "sites": [["Cs", "2a", 0, 0, 0], ["Cs", "2a", 0, 0, 0.2689], ["Pb", "2a", 0, 0, 0.6183], ["I", "2a", 0, 0, 0.7977], ["Cl", "2a", 0, 0, 0.464], ["Cl", "4b", 0, 0.5, 0.1254]], "relaxed_in": "r²SCAN+rVV10", "starting_structure": "a calculated one from the Open Quantum Materials Database"}, "values": {"band_gap_eV": 3.26, "gap_type": "direct", "valence_top_at": "zone-boundary point k = (0.5, 0.5, 0)", "conduction_bottom_at": "zone-boundary point k = (0.5, 0.5, 0)", "least_direct_gap_eV": 3.26, "band_gap_with_spin_orbit_eV": 2.35, "least_direct_gap_with_spin_orbit_eV": 2.35}, "ground_state": {"method": "r²SCAN+rVV10", "program": "dft", "energy_above_hull_meV_per_atom": 22, "band_gap_eV": 2.86, "band_gap_with_spin_orbit_eV": 1.97, "magnetic_order": "none"}, "run_times": {"this_property": ["HSE06 single point with band energies, 2 runs (7 atoms, bands at 1 k-point): 9 s (32 k-points) and 10 s (3×3×3 k-mesh) on 16 vCPUs (Intel Xeon).", "HSE06+SOC single point with band energies (7 atoms, 3×3×3 k-mesh, bands at 1 k-point): 46 s on 16 vCPUs (Intel Xeon).", "Together these used 17 vCPU-minutes."]}}